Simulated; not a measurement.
{"formula": "Cu3PSe4", "space_group": "Pmn2_1", "property": "point defect", "of": {"defect": "interstitial Li"}, "method": {"name": "DD-RSH-CAM supercell at one k-point, with the atoms held where r²SCAN left them after a search in PBEsol, and corrected for its size", "program": "VASP 6.6.1, with our DFT code for the band gap and the permittivities, and pydefect 0.10.1 for the correction", "known_error": "This sort of defect wasn't checked systematically, but donors' levels deeper than 0.1 eV were 0.4 eV from measured ones on average, and anion vacancies' 0.2 eV."}, "notes": ["Those differ slightly, which adds to the error of any difference between the runs, and can by itself fail a check.", "The study in r²SCAN has these doubts. A charge more negative than 0 would be unusual for this defect, and isn't counted. Its last electrons may be trapped on the host's atoms beside it. Whether a charge more negative than +1 is stable isn't known, since that turns on an energy that this method can't give. The hybrid ran only on its structures, so a level beside a charge of −1 isn't settled here either.", "Only its likeliest places were calculated, so a lower one may have been missed. Only the nearest neighbours are listed, so longer bonds may be left out.", "The remaining notes are on the crystal's structure and ground state.", "r²SCAN puts Cu's and Ag's filled d levels too high, so such a compound's gap is typically 0.6 to 1.1 eV too narrow, and can close."], "caution": "Some of these results are doubtful; see the notes after them.", "values": {"host_band_gap_eV": 1.26, "stable_charges": [1], "further_charges_may_be_stable": true, "transition_levels": []}, "structure": {"cell": {"a": 7.675, "b": 6.668, "c": 6.377}, "sites": [["Cu", "2a", 0, 0.1539, 0], ["Cu", "4b", 0.2465, 0.3242, 0.4897], ["P", "2a", 0, 0.8275, 0.4989], ["Se", "2a", 0, 0.1453, 0.623], ["Se", "2a", 0, 0.8214, 0.1423], ["Se", "4b", 0.2427, 0.6639, 0.6168]], "relaxed_in": "r²SCAN", "starting_structure": "a measured one from the Crystallography Open Database"}, "ground_state": {"method": "r²SCAN", "program": "our DFT code", "energy_above_hull_meV_per_atom": 0, "magnetic_order": "none"}, "notes_on_the_results": {"notes": ["Charges from +1 to −1 were calculated, in a supercell of 64 atoms whose images lie 12.0 Å apart. There, at one mean-value k-point, away from Γ, VASP relaxed six defect structures with PBEsol, and then, with r²SCAN, the best at each charge that the defect held. A relaxation stops, often at its first step in the second functional, once it is predicted to gain under 4 meV more in the first or 8 meV in the second, and that gain is counted. One that runs out of steps may have up to 50 meV left. The size correction (after Kumagai and Oba) uses a static permittivity of 12.3 to 13.1 by axis, from our DFT code's perturbation theory with r²SCAN. That functional gives this crystal a direct gap of only 0.34 eV, so the permittivity is a rough one, from a coarse k-mesh that avoids the points of high symmetry.", "VASP then ran DD-RSH-CAM on three of the defect's structures and on the perfect cell, with the atoms held. Those are the states that were stable in r²SCAN or might become so, and the hybrid hasn't tested any other charge. The valence-band top is the perfect cell's highest level, moved by r²SCAN's step from its k-point to the true top, and the gap of 1.3 eV is DD-RSH-CAM's by our DFT code. DD-RSH-CAM's share of exact exchange falls from 100% at short range to 8% at long range, which is the inverse of the crystal's electronic permittivity, and is half way between at 0.4 Å. In our tests DD-RSH-CAM gives Cu₂O its measured gap, but makes those of CuCl, CuBr and CuI 0.5 to 0.8 eV too wide.", "As the Fermi level rises through the gap, the defect's charge seems to go from +1 to −1. (+1/−1) isn't settled, and came out 1.24 eV above the valence-band top and 0.02 eV below the conduction-band bottom. It takes more than one electron at once, but there the charge 0 lies 0.01 eV higher by a hydrogen-like estimate, so near that a negative U isn't shown.", "Counting from the valence-band top, the study from r²SCAN's energies, in HSE06's gap of 1.1 eV, has (+1/−1) at 0.90 eV. That puts (+1/−1) 0.17 eV below HSE06's conduction-band bottom. Not all of that study's levels are settled.", "At a charge of +1, it has 5 Cu at 2.56 to 3.12 Å and 6 Se at 2.63 to 2.89 Å. At a charge of −1, it has 3 Se at 2.48 to 2.57 Å, 4 Cu at 2.60 to 2.86 Å and 2 P at 2.75 to 3.01 Å.", "At a charge of −1, DD-RSH-CAM leaves a force of 0.8 eV/Å, net of any in the perfect cell, on an atom, so that state might gain up to some tenths of an eV by relaxing."]}, "run_times": {"this_property": ["Our DFT code, r²SCAN DFPT permittivity and Born charges with their ground state (16 atoms, 120 k-points, further k-points of its own for the field's response): 3.1 min on 16 vCPUs (AMD EPYC).", "Our DFT code, RPA@r²SCAN dielectric matrix at one q-point with its ground state (16 atoms, 2 k-points, 1,361 empty bands, 150 eV screening cutoff): 35 s on 16 vCPUs (AMD EPYC).", "Our DFT code, DD-RSH-CAM single point (16 atoms, 54 k-points): 4.3 min on 16 vCPUs (AMD EPYC).", "Our DFT code, DD-RSH-CAM's screened stand-in single point with band energies (16 atoms, 54 k-points, bands at 3 k-points): 5.0 min on 16 vCPUs (AMD EPYC).", "Our DFT code, r²SCAN single point (16 atoms, 36 k-points): 10 s on 4 vCPUs (AMD EPYC).", "Our DFT code, HSE06 single point with band energies (16 atoms, 54 k-points, bands at 3 k-points): 4.8 min on 16 vCPUs (AMD EPYC).", "Our DFT code, r²SCAN single point with band energies (16 atoms, 64 k-points, bands at 4 k-points): 28 s on 4 vCPUs (AMD EPYC).", "Our DFT code, r²SCAN DFPT permittivity and Born charges with their ground state (16 atoms, 36 k-points): 5.7 min on 16 vCPUs (AMD EPYC).", "Our DFT code, r²SCAN DFPT Γ-point phonons with their ground state (16 atoms, 36 k-points): 51 min on 16 vCPUs (AMD EPYC).", "pydefect, finite-size charge corrections, 8 runs: 2 to 3 s each on 4 vCPUs, summing to 17 s.", "Its runs, timed or not, include those on the perfect crystal, and the semilocal search for the defect's structures."]}}